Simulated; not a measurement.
{"material": "amorphous SiO₂/largely crystalline HfO₂ with an oxide layer of 75% Sn and 25% Mg", "family": "dipole layers between amorphous silica and largely crystalline hafnia", "design": {"dopant": "Sn", "codopant": "Mg", "share": 25}, "added_cations_1e14_per_cm2": {"Mg": 1.81, "Sn": 5.44}, "method": "Learned potentials made this structure. NEP89 quenched the two films, and PET-MAD relaxed them, and then, with every mass set to 25 u, melted the middle of the stack at 5000 K, held it at 3200 K for 4.5 ps, cooled it to 1400 K in 9 ps and then to 100 K, and relaxed it. r²SCAN at 500 eV (PAW, Γ point, dipole correction) then relaxed it for up to 12 steps, towards 0.12 eV/Å. Atoms tagged 0 stayed where the potentials put them, and those tagged 2 moved as one body. The undoped stacks' and crystalline oxides' values were calculated beforehand in the DFT code, with the same PAW files. A threshold shift is the vacuum step of a blank, which is the same stack with a layer of HfO₂, less this stack's.", "check_against_measurements": "This method missed its check: for six elements, differences between mean shifts were 0.32 V off, where 0.25 was allowed and predicting no change gives 0.44. That supports a large change's direction, and not its size. The other quantities are unchecked. No measured shift was compared for Sn.", "limits": "There is no silicon channel, gate metal or fixed charge, and the layer was put at the interface by hand. The potentials have no explicit long-range electrostatics. PET-MAD's energies favour large dipoles more than r²SCAN's do, so it probably exaggerates differences between layers. The slab's free faces can set its gap. The melt's height is fixed by an assumed volume for each oxide, which the added thickness mostly repeats.", "note": "This is one small glass. Its step scatters from glass to glass by 0.6 to 1.2 V, depending on the layer, so only the mean of many is a prediction. A state's shares are as the DFT code divides it among the atoms, and another division would give other shares.", "zero_of_the_shifts": "The blank only adds HfO₂ to HfO₂, which should shift nothing, yet its vacuum step lies 0.26 ± 0.05 V from that of the stack with no layer, for an unknown cause. So the zero of these shifts is unsure by about that much, and those from the blank were mostly more negative than the measured ones. This layer's mean shift is negative from the blank and positive from the stack with no layer, so the calculation doesn't show which way it moves a threshold.", "threshold_shift_of_all_cells_V": {"mean": -0.098, "standard_error": 0.077, "cells": 116, "mean_from_the_stack_with_no_layer": 0.179}, "r2SCAN": {"vacuum_step_hafnia_less_silica_eV": -0.507, "slab_gap_eV": 2.324, "highest_filled_state_shares": {"O": 0.95, "Si": 0.0, "Hf": 0.04, "Sn": 0.0, "Mg": 0.0}, "lowest_empty_state_shares": {"O": 0.58, "Si": 0.01, "Hf": 0.02, "Sn": 0.37, "Mg": 0.01}, "threshold_shift_V": -1.17, "largest_force_left_eV_per_angstrom": 0.068, "dopants": {"Mg": {"effective_coordination_number": 4.98, "oxygen_bond_angstrom": 2.094, "share_of_its_oxygens_on_Si": 0.18, "share_of_its_oxygens_on_Hf": 0.45}, "Sn": {"effective_coordination_number": 4.33, "oxygen_bond_angstrom": 1.979, "share_of_its_oxygens_on_Si": 0.43, "share_of_its_oxygens_on_Hf": 0.33}}, "Si_O_Si_bridges": 44, "oxygens_on_one_Si": 8, "O_O_bonds": 0}, "structure_from_the_learned_potentials": {"cell_angstrom": [10.5, 10.5, 29.0], "elements": "O O O O Si O O Si Si Si O O Si O O O O Si Si O O O O O Si Si O Si O O O O O Si Si Si O Si Si Si Si O O O O O O Si O O O O O O O O O O Si Si Si O O Si O O Si O O O Si O O O Hf O O Hf O O O Hf O O Hf O Hf Hf O O O O Hf Hf Hf O O O Hf Hf O O O O O O O Hf Hf Hf Hf O O Hf Hf O O O O Hf O O Hf Hf O Hf O Hf O O O Hf O O O O O O Hf O O O O O Sn Mg O Sn O Sn O O Mg O O Sn O O O O O Sn O O Sn O", "tags": "0100101111100111011011101001101010000000011100100110101000010000011011102121121212222122211211122112222222111111122211111211211212121212222212111111111111111111111111", "positions_angstrom": [[6.782, 2.084, 7.504], [8.649, 8.657, 10.917], [2.41, 1.189, 8.301], [6.141, 0.869, 5.264], [1.572, 5.24, 11.967], [6.708, 7.78, 6.533], [5.566, 7.59, 11.949], [0.001, 1.084, 11.406], [10.322, 5.086, 9.799], [4.833, 7.892, 13.369], [1.26, 4.706, 10.469], [4.824, 8.987, 5.385], [7.979, 6.825, 6.951], [4.834, 2.367, 12.043], [4.791, 6.187, 9.767], [9.291, 4.113, 10.652], [10.348, 5.186, 8.186], [2.429, 0.446, 9.736], [8.568, 7.365, 9.913], [9.706, 1.882, 7.907], [1.429, 1.294, 10.694], [10.187, 7.812, 13.069], [9.932, 6.586, 10.265], [5.014, 4.557, 7.701], [5.147, 1.053, 11.107], [10.426, 5.354, 6.571], [1.465, 5.712, 6.119], [9.452, 3.805, 12.276], [2.062, 9.403, 9.383], [2.702, 5.34, 8.397], [7.297, 6.457, 10.375], [10.083, 3.88, 6.014], [10.094, 2.292, 12.392], [9.359, 0.531, 8.741], [7.016, 2.098, 5.891], [4.957, 0.007, 5.993], [5.346, 5.989, 5.443], [6.513, 0.741, 8.361], [1.21, 9.049, 8.025], [5.143, 7.518, 6.052], [9.977, 2.309, 6.36], [5.896, 8.63, 14.424], [0.085, 10.116, 12.095], [1.649, 6.432, 14.594], [9.336, 6.486, 6.075], [7.905, 10.429, 8.38], [3.812, 0.418, 10.514], [2.366, 6.455, 7.27], [0.948, 1.643, 6.025], [7.765, 6.562, 14.238], [6.109, 1.282, 9.832], [7.331, 5.355, 7.14], [0.181, 4.844, 12.824], [8.602, 1.874, 5.551], [3.951, 3.752, 10.13], [1.222, 7.476, 7.815], [6.362, 3.542, 5.491], [3.753, 7.246, 6.916], [2.174, 0.802, 6.705], [5.824, 6.318, 11.004], [5.979, 4.816, 6.421], [10.334, 9.829, 8.3], [5.356, 10.391, 7.59], [4.13, 4.898, 9.018], [1.809, 9.721, 6.677], [2.018, 6.769, 11.933], [4.317, 3.858, 11.718], [3.577, 0.885, 5.885], [9.351, 0.958, 10.282], [2.931, 4.364, 12.549], [9.385, 9.024, 12.343], [8.545, 7.534, 8.271], [7.771, 5.431, 21.909], [2.698, 3.967, 19.586], [2.52, 6.55, 22.206], [6.244, 5.986, 16.324], [1.243, 1.627, 17.924], [9.522, 1.299, 22.207], [0.789, 6.863, 18.025], [7.769, 7.957, 21.717], [4.58, 6.497, 14.102], [4.27, 3.966, 23.306], [4.261, 2.71, 21.723], [6.02, 7.923, 23.669], [2.519, 1.301, 22.207], [0.415, 4.385, 18.621], [6.022, 6.549, 22.201], [4.269, 9.216, 23.304], [2.522, 5.116, 23.736], [9.514, 2.007, 20.017], [9.482, 5.307, 16.092], [0.767, 7.957, 21.72], [7.908, 8.164, 19.687], [2.595, 0.223, 18.399], [5.907, 0.033, 18.204], [6.023, 5.115, 23.729], [0.768, 2.707, 21.725], [6.148, 9.249, 19.678], [7.341, 7.685, 16.004], [6.021, 1.299, 22.206], [9.521, 2.672, 23.677], [2.517, 7.923, 23.675], [6.02, 10.363, 23.732], [2.521, 10.365, 23.733], [4.269, 0.184, 21.913], [7.769, 2.707, 21.721], [4.879, 3.97, 14.669], [9.539, 5.68, 17.934], [7.647, 2.777, 19.638], [4.403, 2.865, 19.513], [4.21, 8.029, 19.579], [4.195, 6.513, 18.232], [1.07, 9.477, 17.74], [0.77, 9.212, 23.304], [7.771, 9.211, 23.302], [9.521, 10.362, 23.734], [3.548, 8.82, 13.178], [9.507, 6.772, 20.059], [6.029, 6.766, 20.045], [0.906, 2.692, 19.512], [9.465, 9.309, 19.482], [7.771, 0.182, 21.915], [2.336, 5.505, 18.342], [6.089, 5.463, 18.404], [9.519, 7.92, 23.672], [0.69, 8.232, 19.543], [2.658, 1.463, 20.063], [7.772, 3.965, 23.302], [5.991, 1.444, 20.004], [9.519, 5.114, 23.731], [1.401, 9.539, 14.73], [0.771, 3.964, 23.308], [9.331, 8.092, 15.834], [6.019, 2.674, 23.674], [4.201, 9.397, 18.012], [0.771, 0.18, 21.914], [0.772, 5.429, 21.915], [2.519, 2.674, 23.679], [9.522, 6.548, 22.202], [4.262, 7.959, 21.72], [2.45, 9.294, 19.847], [4.269, 5.433, 21.914], [5.995, 4.038, 20.02], [8.156, 3.933, 13.212], [1.721, 8.088, 13.435], [9.868, 6.35, 14.513], [9.683, 0.863, 15.654], [0.028, 9.617, 16.089], [8.011, 4.427, 18.559], [3.273, 5.252, 14.848], [4.924, 3.928, 17.826], [6.401, 1.211, 15.169], [5.152, 2.8, 16.283], [5.84, 10.495, 12.08], [4.346, 1.44, 17.816], [8.114, 1.821, 16.132], [2.462, 6.792, 20.071], [8.395, 9.745, 13.397], [2.594, 4.673, 16.543], [7.182, 3.503, 15.984], [7.798, 7.046, 17.978], [6.616, 10.358, 13.813], [6.936, 9.483, 16.847], [7.428, 1.549, 17.951], [6.801, 4.873, 14.578], [5.539, 4.941, 11.894]]}, "structure_after_r2SCAN": {"cell_angstrom": [10.5, 10.5, 29.0], "elements": "O O O O Si O O Si Si Si O O Si O O O O Si Si O O O O O Si Si O Si O O O O O Si Si Si O Si Si Si Si O O O O O O Si O O O O O O O O O O Si Si Si O O Si O O Si O O O Si O O O Hf O O Hf O O O Hf O O Hf O Hf Hf O O O O Hf Hf Hf O O O Hf Hf O O O O O O O Hf Hf Hf Hf O O Hf Hf O O O O Hf O O Hf Hf O Hf O Hf O O O Hf O O O O O O Hf O O O O O Sn Mg O Sn O Sn O O Mg O O Sn O O O O O Sn O O Sn O", "tags": "0100101111100111011011101001101010000000011100100110101000010000011011102121121212222122211211122112222222111111122211111211211212121212222212111111111111111111111111", "positions_angstrom": [[6.782, 2.084, 7.504], [8.719, 8.534, 10.92], [2.41, 1.189, 8.301], [6.141, 0.869, 5.264], [1.664, 5.106, 11.918], [6.708, 7.78, 6.533], [5.758, 7.43, 11.943], [0.093, 0.965, 11.393], [10.377, 4.989, 9.786], [4.999, 7.663, 13.359], [1.32, 4.576, 10.424], [4.824, 8.987, 5.385], [7.979, 6.825, 6.951], [4.853, 2.239, 12.003], [4.812, 6.162, 9.773], [9.372, 3.968, 10.598], [10.348, 5.186, 8.186], [2.5, 0.4, 9.718], [8.626, 7.268, 9.897], [9.706, 1.882, 7.907], [1.522, 1.225, 10.705], [10.383, 7.639, 12.975], [9.981, 6.479, 10.268], [5.014, 4.557, 7.701], [5.215, 0.927, 11.106], [10.426, 5.354, 6.571], [1.465, 5.712, 6.119], [9.553, 3.646, 12.211], [2.091, 9.372, 9.36], [2.702, 5.34, 8.397], [7.373, 6.306, 10.283], [10.083, 3.88, 6.014], [10.218, 2.161, 12.399], [9.359, 0.531, 8.741], [7.016, 2.098, 5.891], [4.957, 0.007, 5.993], [5.346, 5.989, 5.443], [6.513, 0.741, 8.361], [1.21, 9.049, 8.025], [5.143, 7.518, 6.052], [9.977, 2.309, 6.36], [6.06, 8.366, 14.408], [0.178, 9.987, 12.035], [1.853, 6.172, 14.458], [9.336, 6.486, 6.075], [7.905, 10.429, 8.38], [3.896, 0.29, 10.471], [2.366, 6.455, 7.27], [0.948, 1.643, 6.025], [8.028, 6.303, 14.124], [6.149, 1.262, 9.837], [7.331, 5.355, 7.14], [0.266, 4.704, 12.759], [8.602, 1.874, 5.551], [3.978, 3.695, 10.075], [1.222, 7.476, 7.815], [6.362, 3.542, 5.491], [3.753, 7.246, 6.916], [2.174, 0.802, 6.705], [5.921, 6.188, 10.952], [5.979, 4.816, 6.421], [10.334, 9.829, 8.3], [5.356, 10.391, 7.59], [4.13, 4.898, 9.018], [1.809, 9.721, 6.677], [2.156, 6.616, 11.822], [4.4, 3.731, 11.647], [3.577, 0.885, 5.885], [9.415, 0.914, 10.288], [3.022, 4.212, 12.508], [9.537, 8.85, 12.317], [8.545, 7.534, 8.271], [8.204, 4.913, 21.747], [3.081, 3.465, 19.47], [2.953, 6.032, 22.044], [6.544, 5.68, 16.207], [1.655, 1.127, 17.746], [9.955, 0.78, 22.045], [1.23, 6.365, 17.878], [8.202, 7.439, 21.555], [4.744, 6.258, 14.052], [4.703, 3.448, 23.144], [4.694, 2.192, 21.561], [6.453, 7.404, 23.507], [2.952, 0.783, 22.045], [0.823, 3.873, 18.416], [6.455, 6.03, 22.039], [4.702, 8.697, 23.142], [2.956, 4.598, 23.574], [9.933, 1.515, 19.842], [9.761, 4.954, 15.923], [1.2, 7.438, 21.558], [8.337, 7.68, 19.545], [3.014, -0.267, 18.241], [6.31, -0.379, 18.071], [6.456, 4.596, 23.567], [1.201, 2.189, 21.563], [6.59, 8.764, 19.482], [7.731, 7.355, 15.921], [6.454, 0.781, 22.044], [9.954, 2.153, 23.515], [2.95, 7.405, 23.513], [6.453, 9.845, 23.57], [2.954, 9.847, 23.571], [4.702, -0.334, 21.752], [8.202, 2.188, 21.56], [5.113, 3.714, 14.508], [9.961, 5.215, 17.781], [8.076, 2.315, 19.486], [4.794, 2.382, 19.375], [4.64, 7.56, 19.419], [4.59, 6.071, 18.083], [1.472, 8.99, 17.597], [1.203, 8.694, 23.142], [8.204, 8.693, 23.14], [9.954, 9.843, 23.572], [3.734, 8.605, 13.133], [9.934, 6.272, 19.882], [6.457, 6.268, 19.877], [1.311, 2.196, 19.339], [9.895, 8.81, 19.306], [8.204, -0.336, 21.753], [2.764, 5.002, 18.22], [6.484, 4.986, 18.245], [9.952, 7.402, 23.51], [1.122, 7.721, 19.392], [3.07, 0.956, 19.898], [8.205, 3.447, 23.14], [6.414, 0.956, 19.846], [9.952, 4.596, 23.569], [1.623, 9.342, 14.654], [1.204, 3.445, 23.146], [9.708, 7.778, 15.738], [6.452, 2.156, 23.512], [4.638, 8.944, 17.854], [1.204, -0.338, 21.752], [1.205, 4.911, 21.753], [2.952, 2.156, 23.517], [9.955, 6.03, 22.04], [4.695, 7.441, 21.558], [2.884, 8.786, 19.676], [4.702, 4.915, 21.752], [6.407, 3.545, 19.835], [8.224, 3.71, 13.088], [1.906, 7.884, 13.379], [10.14, 6.087, 14.407], [9.97, 0.606, 15.567], [0.306, 9.376, 16.072], [8.431, 3.97, 18.407], [3.461, 4.951, 14.692], [5.198, 3.53, 17.696], [6.608, 0.949, 15.088], [5.37, 2.458, 16.102], [5.968, 10.391, 12.054], [4.734, 1.0, 17.675], [8.375, 1.56, 15.96], [2.881, 6.286, 19.92], [8.555, 9.508, 13.419], [2.875, 4.24, 16.354], [7.412, 3.219, 15.869], [8.214, 6.608, 17.816], [6.752, 10.067, 13.764], [7.36, 9.179, 16.653], [7.799, 1.168, 17.782], [7.008, 4.625, 14.488], [5.637, 4.788, 11.79]]}, "run_times": ["melt and quench of 2 cells with the learned potential PET-MAD, 64 runs (166 atoms): 2,126 to 6,181 s each on 4 vCPUs (AMD EPYC, Intel Xeon).", "r²SCAN relaxation, 127 runs (166 atoms): 137 to 1,280 s each on 16 vCPUs (AMD EPYC, Intel Xeon).", "HSE06 single point, 4 runs (166 atoms): 487 to 764 s each on 16 vCPUs (AMD EPYC, Intel Xeon)."]}